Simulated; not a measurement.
{"formula": "Mg2ZnO3", "space_group": "Cmc2_1", "property": "point defect", "of": {"defect": "interstitial O"}, "method": {"name": "r²SCAN supercell at one k-point, searched from several starting structures in PBEsol, relaxed in VASP, given its energies by single points in our DFT code, corrected for its size, and set against HSE06's band edges", "program": "VASP 6.6.1 for the supercells' structures, with our DFT code for their energies, our DFT code for the band edges and the permittivity, and pydefect 0.10.1 for the correction", "known_error": "This sort of defect wasn't checked systematically, but donors' levels deeper than 0.1 eV were 0.4 eV from measured ones on average, and anion vacancies' 0.6 eV; formation energies were 0.5 eV off for Schottky and Frenkel pairs, nearly all in halides, and a like calculation of neutral oxygen vacancies was 0.8 eV off. All those tests but the oxygen vacancies' had VASP's energies for the supercells, and not our DFT code's. The cells weren't relaxed again in our DFT code, which would usually change the energies only slightly. A capture's relaxation and emission peak are more sensitive to that."}, "notes": ["Charges from +2 to −2 were calculated, in a supercell of 72 atoms whose images lie 9.8 Å apart. There, at one mean-value k-point, away from Γ, VASP relaxed 18 defect structures with PBEsol, and then, with r²SCAN, the best at each charge that the defect held. A relaxation stops, often at its first step in the second functional, once it is predicted to gain under 4 meV more in the first or 8 meV in the second, and that gain is counted. One that runs out of steps may have up to 50 meV left. The size correction (after Kumagai and Oba) uses a static permittivity of 6.1 to 7.3 by axis.", "The remaining notes are on the crystal's structure and ground state.", "The gap in r²SCAN is typically 20 to 30% too narrow, by our tests."], "caution": "Some of these results are doubtful; see the notes after them.", "structure": {"cell": {"a": 9.781, "b": 5.645, "c": 5.131}, "sites": [["Mg", "8b", 0.1663, 0.168, 0], ["Zn", "4a", 0, 0.3324, 0.4979], ["O", "4a", 0, 0.3329, 0.8865], ["O", "8b", 0.1677, 0.1648, 0.3856]], "relaxed_in": "r²SCAN", "starting_structure": "a calculated one from the Alexandria database"}, "values": {"host_band_gap_eV": 4.3, "stable_charges": [1, 0, -2], "further_charges_may_be_stable": true, "transition_levels": [{"charges": "+1/0", "above_valence_band_eV": 0.74, "below_conduction_band_eV": 3.56}, {"charges": "0/-2", "above_valence_band_eV": 3.4, "below_conduction_band_eV": 0.9}], "formation_energy_with_fermi_level_at_valence_band_top_eV": {"+1": 1.74, "0": 2.48, "-1": 5.89, "-2": 9.28}, "formation_energy_with_fermi_level_in_mid_gap_eV": 2.48, "growth_for_these_energies": {"favours_the_defect": "most", "chemical_potentials_from_elements_at_0_K_eV": {"O": -1.1}, "in_equilibrium_with": ["the phases into which the crystal would decompose, in its place", "O₂ gas at 1000 K and 1 bar"]}, "opposite_growth": {"chemical_potentials_from_elements_at_0_K_eV": {"O": -3.27}, "in_equilibrium_with": ["the phases into which the crystal would decompose, in its place", "elemental Zn", "solid ZnO from the Materials Project"], "adds_to_formation_energy_eV": 2.17}, "unpaired_electrons": {"+1": 1, "0": 0, "-2": 0}, "capture_of_a_carrier": {"charge_before": -2, "captures": "hole", "zero_phonon_line_eV": 3.39, "relaxation_energy_eV": 0.75, "mean_phonon_energy_meV": 61, "huang_rhys_factor": 12.3, "classical_barrier_to_nonradiative_capture_eV": 2.33, "emission_peak_if_radiative_eV": 2.64, "emission_width_at_300_K_eV": 0.55}}, "ground_state": {"method": "r²SCAN", "program": "our DFT code", "energy_above_hull_meV_per_atom": 72, "magnetic_order": "none"}, "notes_on_the_results": {"notes": ["Aligned by the mean electrostatic potential, HSE06's valence-band top lies 0.87 eV below r²SCAN's, and its conduction-band bottom 0.26 eV above r²SCAN's, whose gap is 3.17 eV with the supercell's settings. Unless it is said below, a deep level stays put while those edges move, so its depth changes by that edge's shift.", "The formation energies and levels are from single points in our DFT code with r²SCAN, at the same k-point, on the structures that VASP relaxed: the perfect cell's and the defect's at charges of +2, +1, 0, −1 and −2. The elements' energies are our DFT code's too, as the chemical potentials are. The structures, the spins, the orbitals that decide which states count and the relaxation that follows a capture are VASP's. So are r²SCAN's own gap and band edges above, and the energy by which the perfect crystal traps a carrier, which therefore compares only roughly with the energies here.", "The level (0/−2) takes more than one electron at once, but there the charge −1 lies 0.01 eV higher, so near that a negative U isn't shown.", "At a charge of −2, it has 2 Zn at 1.99 to 2.33 Å, 4 Mg at 2.01 to 2.13 Å and 1 O at 2.41 Å. At a charge of 0, it has 1 O at 1.52 Å, and one O atom has moved 0.9 Å away from it. At a charge of +1, with one unpaired electron and 69% of the atoms' spin on two O, it has 1 O at 1.37 Å.", "These energies put the crystal 72 meV per atom above its competing phases of other formulas, so it is taken as level with them, which narrows the chemical potentials' range or fixes them. From its element at 0 K, whatever else that would form, it costs 1.10 eV less.", "At a charge of −2 the defect can capture a hole from the valence-band top, which frees 3.39 eV. The atoms then move, and give 0.75 eV to phonons, so the emission peaks at 2.64 eV. Of that relaxation, 0.33 eV is the correction for the cell's size, mostly for the ions' polarisation beyond it. The motion and its forces are only those within the cell. By the forces that set off that motion, the phonons' mean energy is 61 meV, and so the Huang–Rhys factor is 12. That makes the band 0.50 eV wide at half its height in the cold, and 0.55 eV at 300 K. The two states' parabolas cross 2.3 eV up, which is the classical barrier to capture without light. Any error in HSE06's gap passes into these energies. This capture is at the level (−1/−2), 3.39 eV above the valence-band top and 0.91 eV below the conduction-band bottom. That isn't among the levels above, since the state at a charge of −1 misses being stable by 0.01 eV where it comes nearest. In that state, with one unpaired electron and 49% of the atoms' spin on one O, it has 1 Zn at 2.00 Å, 4 Mg at 2.09 to 2.15 Å and 3 O at 2.27 to 2.38 Å. Stiff modes rule the phonons' mean energy, so the Huang–Rhys factor is a lower bound. The hole is taken from its band's edge, though by this method it first traps itself in this crystal, by 0.38 eV, which would lower the zero-phonon line by as much. In our tests in GaN, this method's emission peaks were 0.15 to 0.9 eV too low.", "With the Fermi level at the valence-band top, the formation energy is 3.48 eV at a charge of +2. By these runs that charge is never stable, and in a larger cell the defect may not keep it.", "O₂ is taken as no richer than at 1000 K and 1 bar, and all else is at 0 K. No growth is in equilibrium with so unstable a crystal. Its own atoms' chemical potentials are on average 0.07 eV higher than those that are used, and one element's may be many times that, which would shift the formation energies, but not the levels.", "The level (+1/0) lies inside r²SCAN's own valence band, and would leave the gap if it moved with that edge to HSE06's. Each charge's spin was chosen at a k-point that splits degenerate levels, and in PBEsol unless another came close there, so a higher one may be the true one. Only its likeliest places were calculated, so a lower one may have been missed. Only the nearest neighbours are listed, so longer bonds may be left out. HSE06 often makes so wide a gap too narrow, by a few tenths of an eV or, in the widest, by over 2 eV, so levels may lie further from one edge or both than is given, and one just inside the true gap may be missed. The edges' error also passes into the formation energies of charged states, and of those with a shallow or localised carrier.", "The remaining notes are on the crystal's structure and ground state.", "Another structure of this formula, one from the Materials Project in space group P-3m1, lies 38 meV per atom below the crystal."]}, "run_times": {"this_property": ["Our DFT code, r²SCAN single point (12 atoms, 72 k-points): 8 s on 4 vCPUs (AMD EPYC).", "Our DFT code, HSE06 single point (12 atoms, 36 k-points): 18 s on 16 vCPUs (AMD EPYC).", "Our DFT code, r²SCAN single point with band energies (12 atoms, 150 k-points, bands at 4 k-points): 12 s on 4 vCPUs (AMD EPYC).", "Our DFT code, r²SCAN DFPT Γ-point phonons, permittivity and Born charges with their ground state (12 atoms, 72 k-points, further k-points of its own for the field's response): 24 s on 16 vCPUs (AMD EPYC).", "pydefect, finite-size charge corrections, 20 runs: 2 to 4 s each on 4 vCPUs, summing to 47 s.", "Our DFT code, r²SCAN single point, 6 runs (1 k-point): from 21 s (72 atoms) to 84 s (73 atoms, spin-polarised, charged cell) on 4 vCPUs (Intel Xeon), summing to 4.7 min.", "Its runs, timed or not, include those on the perfect crystal, and any on an element, but not those behind its hull of competing phases."]}}